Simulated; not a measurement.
{"kind": "a ferroelectric domain wall in a random alloy", "material": "Al₀.₅₇₄Mg₀.₂₁₃Ti₀.₂₁₃N", "phase": "wurtzite (P6₃mc), whose non-polar parent has flat hexagonal layers. That phase is assumed, and needn't be the stable one, nor switch in practice", "condition": "on its own relaxed lattice", "wall": "180° wall on (10-10), the zigzag inversion boundary IDB*", "method": "Plane-wave PAW DFT at 0 K, with no applied field and no zero-point energy, in the DFT code, whose builds are named with the runs below. The main method is r²SCAN+rVV10, on whose forces the structures were relaxed. The periodic cell has 216 sites and two walls, and is 25 Å long. It holds one random arrangement (number 1), with the guests spread evenly over the planes, and its lattice is the single domain's, relaxed in the host's shape. The wall's energy is the mean of four walls, from two cells in which the domains have changed places, so that the alloy's local preference for either domain cancels. One wall was then put at four places, 2.8 Å apart, which climbing elastic bands join, with the wall held flat, so that all the rows of atoms in one plane reverse together. A wall that moves row by row meets lower barriers. The learned potential PET-MAD proposed starts and steps. It relaxed 6 shaken copies of each single domain, 11 of each place of the wall and several starting paths for each band, and DFT tried the lowest. A copy of a single domain in which a row had reversed wasn't counted, though in a rich alloy one can be lower. The values in r²SCAN, PBEsol, LDA and HSE06 are single points on the main method's structures, stretched as each one's lattice of the pure host is, which tend to agree better than separate relaxations would. In a rich alloy the pure host's stretch leaves the other methods under stress. The DFT code's energies are on a shifted 2×2×1 k-mesh, at a cutoff of 540 eV (510 in HSE06). Its search for lower electronic states was on for each of those points, which were closed shells, without spin.", "numerical_checks": "One arrangement in a small cell is only a sample. Along one series of AlScN the wall's energy strayed from a smooth trend by up to about 20%. Barriers hold only for the cell that is named, since in AlN eight lone defects' effects on one changed by 100% of their mean size, on average, in a cell of twice the area.", "series": ["The 180° wall on (10-10), the zigzag inversion boundary IDB*, in AlN alloyed with Mg and Ti in the ratio 1:1, in arrangement 1, changing the share of its Al that is replaced", "The 180° wall on (10-10), the zigzag inversion boundary IDB*, in AlN with about 42% of its Al replaced, in arrangement 1, changing the guests"], "lab_check": "No measured barrier or binding energy was found, nor any directly measured wall energy, so those are unchecked. The main method met five of six marks on walls' structure and gap, which were set beforehand. At GaN's (10-10) wall one domain's Ga layers lie 7.5 pm along c from the other's N layers, against a measured 8 ± 1 (7% less), and the wall expands by 4.7 pm, against 0 ± 4, which is the miss (1.7% of the planes' spacing; Labat et al., doi:10.1021/acsnano.5b03857). That plane is lower than (11-20), as is seen. The gap there is unchanged within 0.4%, where luminescence suggests a fall of 0.55% (arXiv:1607.04036). That met its mark only barely, so small changes of a gap shouldn't be trusted. In GaN with 31% Sc, the steps between facing columns are 2% larger for the metals, and 15% smaller for N, than those imaged in a film that its authors modelled at that share (arXiv:2312.08645).", "wall_energy_mJ_per_m2": {"r²SCAN+rVV10": 192, "r²SCAN": 184, "PBEsol": 180, "LDA": 189, "HSE06": 180}, "mean_barrier_of_the_three_steps_in_both_directions_mJ_per_m2": {"r²SCAN+rVV10": 298, "r²SCAN": 298, "PBEsol": 270, "LDA": 280, "HSE06": 294}, "agreement": "The methods agree on the sign of the wall's energy, and span 6% of the largest value. The methods agree on the sign of the mean barrier to one step of the wall, and span 9% of the largest value.", "frame": "The wall lies in the xy plane, with the domain A above it and B below, and a step moves it upwards, so that B grows. From the non-polar parent, A's cations are shifted against its anions towards +x, and B's towards −x, and at a 90° wall both towards +z as well. A row is a line of atoms along x.", "steps": [{"band": 1, "cations_in_the_rows_that_reverse": {"Ti": 3, "Al": 7, "Mg": 2}, "barrier_upwards_and_downwards_eV": {"r²SCAN+rVV10": [2.051, 2.165], "r²SCAN": [2.067, 2.171], "PBEsol": [1.864, 1.984], "LDA": [1.886, 2.014], "HSE06": [2.062, 2.164]}}, {"band": 2, "cations_in_the_rows_that_reverse": {"Al": 6, "Mg": 3, "Ti": 3}, "barrier_upwards_and_downwards_eV": {"r²SCAN+rVV10": [1.847, 1.408], "r²SCAN": [1.856, 1.416], "PBEsol": [1.712, 1.281], "LDA": [1.735, 1.309], "HSE06": [1.831, 1.386]}}, {"band": 3, "cations_in_the_rows_that_reverse": {"Al": 7, "Mg": 3, "Ti": 2}, "barrier_upwards_and_downwards_eV": {"r²SCAN+rVV10": [1.314, 1.925], "r²SCAN": [1.318, 1.926], "PBEsol": [1.167, 1.754], "LDA": [1.212, 1.81], "HSE06": [1.259, 1.884]}}], "in_r²SCAN+rVV10": {"lattice_Å": {"a": 3.214, "c": 4.984}, "shift_between_the_domains_as_a_share_of_the_pure_host's": 0.926, "wall's_area_in_the_cell_Å2": 96.1, "pure_host's_wall_energy_mJ_per_m2": 257, "bonds_and_charges": {"about": "An ion's neighbours are the counter-ions within 1.27 times the mean of its three shortest bonds.", "in_a_single_domain": {"Al": {"ions_by_number_of_neighbours": {"4": 62}, "shortest_mean_longest_bond_Å": [1.777, 1.9, 2.017], "least_and_most_Bader_charge": [2.49, 2.5]}, "N": {"least_and_most_Bader_charge": [-2.5, -1.78]}, "Mg": {"ions_by_number_of_neighbours": {"4": 23}, "shortest_mean_longest_bond_Å": [1.976, 2.061, 2.131], "least_and_most_Bader_charge": [1.69, 1.7]}, "Ti": {"ions_by_number_of_neighbours": {"4": 23}, "shortest_mean_longest_bond_Å": [1.8, 1.93, 2.079], "least_and_most_Bader_charge": [2.01, 2.06]}}, "within_2.9_Å_of_the_walls": {"Al": {"ions_by_number_of_neighbours": {"4": 27}, "shortest_mean_longest_bond_Å": [1.783, 1.896, 2.004], "least_and_most_Bader_charge": [2.49, 2.5]}, "N": {"least_and_most_Bader_charge": [-2.5, -1.77]}, "Mg": {"ions_by_number_of_neighbours": {"4": 9, "5": 1}, "shortest_mean_longest_bond_Å": [1.97, 2.076, 2.521], "least_and_most_Bader_charge": [1.7, 1.71]}, "Ti": {"ions_by_number_of_neighbours": {"4": 11}, "shortest_mean_longest_bond_Å": [1.806, 1.927, 2.024], "least_and_most_Bader_charge": [2.03, 2.06]}}}}, "gap_on_the_k-mesh,_which_misses_Γ,_in_a_single_domain_and_with_the_walls_eV": {"r²SCAN+rVV10": [2.0, 1.55], "HSE06": [2.93, 2.45]}, "structure_in_r²SCAN+rVV10": {"about": "The atoms within 2.9 Å of the plane where the domains were joined, in Å.", "cell": [[9.967, 0.0, 0.0], [0.0, 9.643, 0.0], [-0.05, 1.587, 25.101]], "atoms": ["Ti -0.280 6.344 -1.845", "N 2.770 6.540 -1.915", "Al -0.293 -0.007 -1.916", "N 2.601 -0.096 -1.885", "Al -0.339 3.237 -1.910", "N 2.800 3.151 -1.925", "Al 4.687 6.372 -1.881", "N 7.731 6.344 -1.920", "Mg 4.687 0.022 -1.918", "N 7.775 0.010 -1.737", "Al 4.693 3.201 -1.906", "N 7.746 3.228 -1.888", "Al 2.125 8.027 -0.985", "N 0.124 7.996 -0.887", "Ti 2.191 1.579 -1.036", "N 0.274 1.618 -1.166", "Mg 2.310 4.801 -0.908", "N 0.102 4.816 -0.881", "Ti 7.278 8.040 -0.981", "N 5.348 7.903 -0.958", "Al 7.155 1.661 -0.963", "N 5.307 1.706 -1.060", "Al 7.125 4.747 -0.997", "N 5.186 4.827 -0.956", "Al 0.322 8.009 1.026", "N 2.273 7.978 0.900", "Mg 0.059 1.646 0.912", "N 2.301 1.516 0.866", "Al 0.366 4.826 1.041", "N 2.202 4.940 1.054", "Ti 5.212 8.021 0.960", "N 7.202 8.100 1.002", "Mg 5.276 1.641 0.925", "N 7.506 1.630 0.906", "Al 5.260 4.791 0.943", "N 7.221 4.813 0.918", "Ti 2.696 9.655 1.839", "N -0.186 9.509 1.942", "Mg 2.759 3.233 1.929", "N -0.280 3.370 1.961", "Al 2.807 6.405 1.871", "N -0.290 6.450 1.901", "Al 7.884 9.738 1.903", "N 4.593 9.553 1.804", "Al 7.828 3.215 1.870", "N 4.824 3.316 1.919", "Ti 7.755 6.390 1.876", "N 4.749 6.402 1.863"]}, "run_times": ["r²SCAN+rVV10 relaxation of the unit cell, with starts or steps proposed by the learned potential PET-MAD, and its Berry phases (4 atoms): 26 s on 8 vCPUs (AMD EPYC).", "r²SCAN+rVV10 relaxations and elastic bands of a clean wall in the DFT code, with starts or steps proposed by the learned potential PET-MAD (36 atoms): 259 s on 8 vCPUs (AMD EPYC).", "r²SCAN+rVV10 single points, with a search for lower electronic states (36 atoms): 39 s on 8 vCPUs (AMD EPYC).", "r²SCAN+rVV10 relaxations of the alloy's two single domains, in the DFT code, with starts or steps proposed by the learned potential PET-MAD (216 atoms): 359 s on 16 vCPUs (AMD EPYC).", "r²SCAN+rVV10 relaxations of the alloy with the wall at one place, in the DFT code, with starts or steps proposed by the learned potential PET-MAD, 5 runs (216 atoms): 335 to 440 s each on 16 vCPUs (AMD EPYC, Intel Xeon).", "r²SCAN+rVV10 elastic bands of one step of the wall, in the DFT code, with starts or steps proposed by the learned potential PET-MAD, 3 runs (216 atoms): 1,850 to 3,130 s each on 16 vCPUs (AMD EPYC).", "r²SCAN+rVV10 single points, with a search for lower electronic states (216 atoms): 1,947 s on 16 vCPUs (AMD EPYC).", "r²SCAN relaxation of the unit cell, with starts or steps proposed by the learned potential PET-MAD, and its Berry phases (4 atoms): 22 s on 8 vCPUs (AMD EPYC).", "r²SCAN single points, with a search for lower electronic states (216 atoms): 1,598 s on 16 vCPUs (AMD EPYC).", "PBEsol relaxation of the unit cell, with starts or steps proposed by the learned potential PET-MAD, and its Berry phases (4 atoms): 20 s on 8 vCPUs (AMD EPYC).", "PBEsol single points, with a search for lower electronic states (216 atoms): 401 s on 16 vCPUs (AMD EPYC).", "LDA relaxation of the unit cell, with starts or steps proposed by the learned potential PET-MAD, and its Berry phases (4 atoms): 17 s on 8 vCPUs (AMD EPYC).", "LDA single points, with a search for lower electronic states (216 atoms): 447 s on 16 vCPUs (AMD EPYC).", "HSE06 relaxation of the unit cell, with starts or steps proposed by the learned potential PET-MAD (4 atoms): 19 s on 8 vCPUs (AMD EPYC).", "HSE06 single points, with a search for lower electronic states (216 atoms): 167 s on one H200."]}